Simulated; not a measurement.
{"film": "amorphous In–Ga oxide (In:Ga = 3:1)", "defect": "an oxygen vacancy", "method": "Plane-wave PAW DFT in VASP 6.6.1, with the potentials In_d, Ga_d_GW, Zn, O and H, at 450 eV, in a periodic amorphous cell of about 72 metal atoms, made self-consistent at the one k-point (¼, ¼, ¼). Each run begins with a rough one in PBEsol, which in a charged cell gives a BRMIX warning, as it starts from neutral atoms. Every run is a single point at a structure that r²SCAN relaxed in our DFT code, in a cell that a learned potential had quenched. A defect's structure is a minimum from a search about one site. It needn't be the lowest there, nor its charge the stable one. The cell has one defect for about 100 O, and a uniform background cancels any charge. Its O are matched to the perfect film's by the least movement, which also names any vacant site, and a distance from the defect is from the nearest of that site and its H. The O K edge is the absorption of X-rays by one O's 1s electron, in the dipole approximation, as the mean of three polarisations. The cell is made self-consistent, without spin, with a whole 1s electron or half of one taken from that O and from the cell, in the meta-GGA r²SCAN or LAK. With that density held, the empty levels are found at four special k-points. A line's energy is its level, plus the cost in total energy of the whole hole in the same functional, plus one constant for each method, which puts crystalline ZnO's highest peak at 537.6 eV, the median of seven published spectra, which span 1.1 eV. Lines are Gaussians, 1 eV wide at half height, and there are no vibrations or excitations of a second electron. Everything is for 528 to 548 eV. The edge is where the cross-section first reaches 0.25 Mb, the mean energy is weighted by it, and a peak is a maximum that stands out by 3% of the highest. An initial-state shift is the depth of r²SCAN's 1s level with no hole, less the mean in the perfect cell. For that, the levels of the half of the atoms that lie furthest from the defect are aligned with the perfect cell's. The O is the hydroxyl's, or at a vacancy the one within 4 Å whose level the vacancy changes most, up or down. It's compared with the O at the same site of the perfect film. A film's spectrum would be the mean over all its O. In, Ga and Zn count as bonded to O within 2.65, 2.35 and 2.5 Å, and to H within 2.45, 2.2 and 2.25, and H to O within 1.3.", "film's_making": "The film is modelled by 8 cubic, periodic and stoichiometric cells of 180 atoms, with no surface and no hydrogen of their own. A learned potential cooled each from a melt, at 10 K/ps from 1,900 to 700 K, at no pressure. r²SCAN relaxed the cells to zero pressure, though a cube keeps a shear stress of about 1 GPa, and aged them: it put a vacancy (neutral, and +2) or a proton at each O, or a hydride beside each metal atom, relaxed, undid that and relaxed again, and kept any form that was over 0.04 eV lower with no O–O or metal–metal bond. A wider search can still find lower ones. A sputtered or ALD film isn't made so, and its structure may differ.", "known_errors": "At three sites in r²SCAN with a whole hole, a 3×3×3 mesh in place of the four k-points changed the cross-section by 1% on average, and moved the edge and peaks by at most 0.1 eV, though a faint peak can come or go. No larger cell was tried, and no second code has repeated a spectrum.", "lab_check": "Six measured peaks of crystalline β-Ga₂O₃, In₂O₃ and Mg(OH)₂ were compared with our nearest ones. On the scale that we had fixed beforehand, from the highest peaks of ZnO and MgO, r²SCAN's with a whole hole were 1.0 eV off on average, or 30% of the peaks' spacing, which misses our bar of 15%. That matched different peaks of MgO, so after seeing the spectra we set the scale here on ZnO alone. On it the miss is 0.5 eV (15%) with a whole hole in either functional, which is no fresh test. Half a hole does as well on the oxides, but gives no separate first peak in the hydroxide. The heights weren't checked, and we found no measured spectrum of a film like these or of a defect.", "series": "O K edges: oxygen vacancies in amorphous In–Ga oxide (In:Ga = 3:1)", "cell": {"name": "cell 7, site 156", "atoms_with_no_defect": "In54 Ga18 O108", "side_Å": 13.26, "film's_density_g/cm³": 6.51}, "charge": "0", "metals_about_the_vacant_site_in_the_perfect_film": "In4", "atoms_within_4_Å_of_the_defect_or_described_below,_by_their_numbers_in_this_cell,_xyz_in_Å": "the vacant site: 0.00 0.00 0.00; In 20: -0.03 -0.08 -1.74; In 49: 1.73 -1.20 0.74; In 14: 1.34 1.99 0.07; O 133: 0.22 -2.61 0.21; O 154: -0.86 1.86 1.73; O 126: -2.05 -0.85 -1.54; O 165: 0.95 -0.48 2.49; In 19: -2.30 -1.50 0.44; O 86: 1.63 1.28 -2.09; O 116: 3.03 0.58 0.38; O 110: 2.48 -1.60 -1.27; In 50: -0.98 0.23 3.10; O 160: -0.35 3.18 -0.66; O 131: 0.21 -1.84 -2.91; O 163: -2.23 -1.30 2.43; O 138: -2.66 2.13 -1.33; O 132: -0.76 1.32 -3.35; In 21: -2.51 2.68 0.63; O 114: 1.86 2.56 2.10; In 4: 3.41 0.33 -1.70; In 1: 1.20 -3.32 -1.65", "about_this_form": ["In r²SCAN this form's highest filled level lies over the conduction edge or within 0.3 eV of it, so in a larger cell the band may take its electrons."], "O": "atom 126", "is": "the most changed O within 4 Å", "neighbours_(and_how_many_O_each_metal_has)": "In at 2.10 Å (4 O), In at 2.17 Å (4 O), In at 2.18 Å (6 O), In at 2.25 Å (7 O)", "from_the_defect_Å": 2.7, "in_the_perfect_film": "In at 2.13 Å (6 O), In at 2.14 Å (5 O), In at 2.19 Å (6 O), In at 2.20 Å (7 O)", "moved_from_there_Å": 0.18, "initial-state_shift_in_r²SCAN_eV": 0.65, "of_which_the_change_from_the_perfect_film_eV": 0.29, "absorption_in_the_perfect_film": {"cross-section_in_Mb_at_every_0.5_eV_from_528_eV": {"r²SCAN, whole hole": "0.00 0.00 0.00 0.00 0.00 0.02 0.05 0.14 0.32 0.59 0.95 1.21 1.13 0.82 0.58 0.45 0.43 0.54 0.64 0.68 0.76 0.74 0.64 0.64 0.65 0.59 0.57 0.59 0.61 0.56 0.43 0.31 0.26 0.26 0.26 0.28 0.31 0.32 0.33 0.34 0.35", "r²SCAN, half a hole": "0.00 0.00 0.00 0.00 0.01 0.04 0.10 0.21 0.37 0.61 0.97 1.25 1.16 0.91 0.69 0.53 0.55 0.64 0.72 0.85 0.90 0.81 0.77 0.79 0.74 0.71 0.75 0.78 0.81 0.72 0.50 0.37 0.34 0.33 0.33 0.35 0.35 0.35 0.37 0.39 0.38", "LAK, whole hole": "0.00 0.00 0.00 0.00 0.00 0.02 0.06 0.15 0.32 0.58 0.92 1.16 1.08 0.80 0.58 0.45 0.42 0.52 0.61 0.65 0.72 0.71 0.62 0.61 0.62 0.56 0.54 0.57 0.60 0.56 0.44 0.32 0.26 0.25 0.25 0.27 0.30 0.33 0.33 0.34 0.35"}, "peaks_in_eV_(and_Mb)": {"r²SCAN, whole hole": "533.6 (1.23), 538.2 (0.77), 542.0 (0.61)", "r²SCAN, half a hole": "533.6 (1.27), 537.9 (0.91), 542.0 (0.81)", "LAK, whole hole": "533.6 (1.17), 538.2 (0.73), 542.0 (0.60)"}, "edge_eV": {"r²SCAN, whole hole": 531.84, "r²SCAN, half a hole": 531.65, "LAK, whole hole": 531.83}, "mean_energy_eV": {"r²SCAN, whole hole": 538.45, "r²SCAN, half a hole": 538.59, "LAK, whole hole": 538.47}}, "absorption_with_the_defect": {"cross-section_in_Mb_at_every_0.5_eV_from_528_eV": {"r²SCAN, whole hole": "0.00 0.00 0.00 0.00 0.00 0.04 0.18 0.40 0.56 0.67 0.85 1.00 0.95 0.72 0.51 0.42 0.41 0.49 0.59 0.69 0.80 0.75 0.65 0.62 0.59 0.57 0.56 0.58 0.63 0.57 0.40 0.27 0.22 0.23 0.25 0.29 0.33 0.35 0.34 0.34 0.35", "r²SCAN, half a hole": "0.00 0.00 0.00 0.01 0.05 0.16 0.33 0.52 0.64 0.77 0.95 1.10 1.02 0.78 0.59 0.50 0.52 0.58 0.69 0.88 0.93 0.82 0.76 0.71 0.67 0.68 0.71 0.79 0.84 0.68 0.43 0.30 0.28 0.29 0.32 0.37 0.38 0.37 0.37 0.38 0.37", "LAK, whole hole": "0.00 0.00 0.00 0.00 0.01 0.05 0.20 0.40 0.53 0.64 0.83 0.97 0.91 0.69 0.50 0.41 0.41 0.48 0.57 0.66 0.76 0.72 0.61 0.58 0.56 0.53 0.53 0.56 0.62 0.58 0.42 0.28 0.22 0.23 0.25 0.29 0.33 0.35 0.33 0.33 0.34"}, "peaks_in_eV_(and_Mb)": {"r²SCAN, whole hole": "533.6 (1.02), 538.1 (0.80), 542.0 (0.63)", "r²SCAN, half a hole": "533.6 (1.11), 537.8 (0.94), 541.9 (0.85)", "LAK, whole hole": "533.6 (0.98), 538.1 (0.77), 542.1 (0.62)"}, "edge_eV": {"r²SCAN, whole hole": 531.17, "r²SCAN, half a hole": 530.78, "LAK, whole hole": 531.11}, "mean_energy_eV": {"r²SCAN, whole hole": 538.34, "r²SCAN, half a hole": 538.29, "LAK, whole hole": 538.36}}, "change_from_the_perfect_film_eV": {"edge": {"r²SCAN, whole hole": -0.67, "r²SCAN, half a hole": -0.87, "LAK, whole hole": -0.73}, "mean energy": {"r²SCAN, whole hole": -0.11, "r²SCAN, half a hole": -0.3, "LAK, whole hole": -0.12}}, "run_times": ["r²SCAN ground state, with core levels and field gradients, in VASP, 2 runs (179 to 180 atoms): 576 to 654 s each on 16 vCPUs (Intel Xeon).", "r²SCAN single point with a core hole, and its absorption at that density, in VASP, 2 runs (179 to 180 atoms): 2,490 to 2,635 s each on 16 vCPUs (AMD EPYC, Intel Xeon).", "r²SCAN single point with half a core hole, and its absorption at that density, in VASP, 2 runs (179 to 180 atoms): 1,656 to 2,519 s each on 16 vCPUs (AMD EPYC, Intel Xeon).", "LAK single point with a core hole, and its absorption at that density, in VASP, 2 runs (179 to 180 atoms): 2,580 to 3,060 s each on 16 vCPUs (AMD EPYC, Intel Xeon).", "LAK ground state, with core levels and field gradients, in VASP, 2 runs (179 to 180 atoms): 831 to 1,041 s each on 16 vCPUs (Intel Xeon)."]}